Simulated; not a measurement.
{"formula": "HgCdNiF6", "space_group": "P-31c", "property": "electric field gradients and quadrupole couplings", "method": {"name": "r²SCAN+U (U = 2.4 eV on Ni)", "program": "our DFT code", "known_error": "These runs use our DFT code's usual PAW data, as the ground state did."}, "notes": ["The gradients are for atoms at rest. Vzz is the tensor's principal value of largest size. A coupling is the size of eQVzz/h, for the isotope's tabulated quadrupole moment Q (Stone, IAEA, INDC(NDS)-0833, 2021).", "Spin–orbit coupling is left out, which can move the gradients at and beside Hg. In our tests it moved some heavy elements' by next to nothing, and Bi's in Bi₂Se₃ by over half.", "We haven't compared a gradient at Hg with measurement, so the known error doesn't cover it.", "The gradients are those of the magnetic state, whose order, uneven filling of the orbitals or slight distortion can give a site a gradient or an asymmetry that the structure's symmetry forbids. Where it makes a site's atoms differ, the largest is given. An NQR line leaves out the hyperfine field of that order, which would split it.", "The remaining notes are on the crystal's structure and ground state.", "In our tests on five chlorides and bromides, the gap in r²SCAN with a U was up to 1.5 eV too narrow. We have tested no fluoride, whose gap may be several eV too narrow.", "r²SCAN+U can choose the wrong magnetic order, or give one to a crystal that really has none."], "values": {"sites": {"Hg": {"Vzz_1e21_V_per_m2": 12.9, "asymmetry": 0.0, "Vzz_axis": "along c", "isotope": "201Hg", "quadrupole_coupling_size_MHz": 121, "highest_NQR_line_MHz": 60.4}, "Cd": {"Vzz_1e21_V_per_m2": 3.43, "asymmetry": 0.0}, "Ni": {"Vzz_1e21_V_per_m2": 0.078, "asymmetry": 0.0, "isotope": "61Ni", "quadrupole_coupling_size_MHz": 0.306, "highest_NQR_line_MHz": 0.153}, "F": {"Vzz_1e21_V_per_m2": -8.66, "asymmetry": 0.41}}}, "structure": {"cell": {"a": 5.606, "c": 9.117}, "sites": [["Hg", "2c", "1/3", "2/3", 0.25], ["Cd", "2b", 0, 0, 0], ["Ni", "2d", "2/3", "1/3", 0.25], ["F", "12i", 0.0404, 0.3597, 0.6294]], "relaxed_in": "r²SCAN+U (U = 2.4 eV on Ni)", "starting_structure": "a calculated one from the Alexandria database"}, "ground_state": {"method": "r²SCAN+U", "program": "our DFT code", "energy_above_hull_meV_per_atom": 54, "magnetic_order": "antiferromagnetic"}, "notes_on_the_results": {"notes": ["The gradient at Ni is less sure than the known error says. In our repeats of gradients over 0.3 × 10²¹ V/m² that passed our other checks, our DFT code's and VASP's sizes differed by over a quarter at 17 of 48 sites of Ni, against 4% of the sites of most other elements."]}, "run_times": {"this_property": ["Our DFT code, r²SCAN+U single point with electric field gradients (18 atoms, 196 k-points, spin-polarised): 1.9 min on 4 vCPUs (Intel Xeon)."]}}